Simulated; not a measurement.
{"formula": "Rb3Li2F5", "space_group": "I4/mmm", "property": "Bader charges", "method": {"name": "r²SCAN, with Bader's analysis of the density", "program": "our DFT code", "known_error": "In our tests on over 100 crystals, our DFT code's and VASP's mean charges of an element differed by 0.01 e in the median, and by about 0.3 e at most, in perchlorates, where our DFT code's match a calculation with all the electrons."}, "notes": ["A Bader charge is not an oxidation state: in a salt it's usually smaller, and in an alloy it also counts how the atoms share the space.", "Our own script averages the atoms' charges, and gives any maximum of the density on a bond between two like atoms of a non-metal or metalloid to those atoms.", "The remaining notes are on the crystal's structure and ground state.", "The gap of a halide in r²SCAN is typically 25 to 35% too narrow, by our tests."], "structure": {"cell": {"a": 3.912, "c": 21.05}, "sites": [["Rb", "2a", 0, 0, 0], ["Rb", "4e", 0, 0, 0.3644], ["Li", "4e", 0, 0, 0.2226], ["F", "2b", 0, 0, 0.5], ["F", "4d", 0, 0.5, 0.25], ["F", "4e", 0, 0, 0.1339]], "relaxed_in": "r²SCAN", "starting_structure": "a calculated one from the Open Quantum Materials Database"}, "values": {"mean_charges_e": {"Rb": 0.88, "Li": 0.91, "F": -0.89}, "mean_basin_volumes_Å3": {"Rb": 24.6, "Li": 3.0, "F": 16.2}}, "ground_state": {"method": "r²SCAN", "program": "our DFT code", "energy_above_hull_meV_per_atom": 11, "magnetic_order": "none"}, "notes_on_the_results": {"notes": ["The remaining notes are on the crystal's structure and ground state.", "The crystal's relaxation began in space group Fmm2 with 10 atoms in the primitive cell, and ended within 0.03 Å of the higher symmetry of space group I4/mmm."]}, "run_times": {"this_property": ["Our DFT code, r²SCAN single point with Bader charges (10 atoms, 256 k-points): 26 s on 4 vCPUs (Intel Xeon)."]}}